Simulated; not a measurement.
{"property": "XPS core-level shifts at a defect", "host": "crystalline InGaZnO₄, with Ga and Zn ordered in rows", "formula": "InGaZnO4", "space_group": "P2/m", "defect": "Li on a site of Zn next to Sn on a site of Ga", "symbol": "Li_Zn–Sn_Ga(0)", "charge": 0, "series": ["Core-level shifts of Li in crystalline InGaZnO₄, with Ga and Zn ordered in rows", "Core-level shifts of Sn in crystalline InGaZnO₄, with Ga and Zn ordered in rows", "Core-level shifts of the host's atoms around a guest on a site of Zn next to Sn on a site of Ga in crystalline InGaZnO₄, with Ga and Zn ordered in rows"], "method": "Every value is calculated by DFT, and not measured, in the plane-wave PAW program VASP 6.6.1. The cell has 168 sites, on a lattice from r²SCAN in our DFT code, with one mean-value k-point, a cutoff of 410 eV, a finer grid for the density than usual and the PAW files Ga_d_GW, In_d, Li_GW, O, Sn_d and Zn. The start is the lowest state of this charge in an earlier search of many sites, shapes and spins, in r²SCAN and HSE06. Its relaxation is in the meta-GGA r²SCAN, as a closed shell. That state's bonds, charges and core levels are used to choose at most three atoms, within 5.5 Å of the defect. On that structure, r²SCAN, the screened hybrid HSE06 and the GGA PBEsol give each one's binding energy as the difference of two total energies (ΔSCF), without and with a whole core hole. Its electron leaves the cell, the valence electrons relax, and the atoms and the other core electrons are held. The hole has no spin, and there is no spin–orbit coupling. Such an energy holds a constant of the PAW file, so only its shift is given, from a reference in the same supercell. Our own code aligns each cell with the perfect one by its far atoms' core levels, and takes out the potential of a charged defect's images, as Kumagai and Oba's point charges (Phys. Rev. B 89, 195205) in the crystal's calculated static permittivity. Bader charges are from critic2, with the smooth valence density summed in the whole density's basins, so they can differ from all-electron ones. The warm-ups start from neutral atoms' density, which in a charged cell draws a harmless warning from VASP's mixer (BRMIX).", "definitions": "A positive shift is to a higher binding energy. It's that between two peaks of one sample, with one Fermi level, in the limit of few defects. A defect that moves the Fermi level also moves all the peaks together, which isn't counted. A charged defect's own potential is counted, with no screening by free carriers or by a nearby defect of the other sign. The initial-state part is from the Kohn–Sham core level in the ground state, and the screening part is the rest, which is negative where the electrons screen the hole better than at the reference. The final state is the one that an SCF with a closed shell reached, and there are no satellites, widths or intensities. Few atoms lie beside a dilute defect, so a shift doesn't show that its peak could be seen. A small v is a vacancy.", "lab_check": "This method missed its lab check, whose mark was a mean miss of 25%. On 36 shifts of a host's atom with one or two known bonds changed, r²SCAN's mean miss was 0.63 eV, or 56% of the measured shifts' mean size (59% in HSE06 and 52% in PBEsol). Of the 34 that were measured at 0.3 eV or more, it gave 33 the right sign and 1 almost no shift, but it gave the smaller shift of Si–H in silicon the wrong sign. All are lines of O, C, Si, Ge or As, so no metal's line was checked, and none was measured at a lone defect in a bulk crystal. They are of the same bond at a surface, at an interface or in a film, where its strain, screening and charge differ. Our shift was too large in 13 of the 14 where our defect was charged (mostly O–H), and too small in 15 of the 22 where it was neutral. On 6 shifts between two forms of a guest, mostly in heavily doped or implanted samples, r²SCAN's mean miss was 2.55 eV (89%), with every sign right. Most of that miss is from two shifts in SiO₂ between forms of opposite charge, which it made about 2.5 times too large.", "known_error": "In our tests in r²SCAN, a cell about twice as large moved 35 shifts at 16 charged defects by a mean 0.02 eV (1.5% of their mean size) and at most 0.08, and 12 shifts at 6 neutral ones by a mean 0.04 eV (6%) and at most 0.15, at a deep defect in silicon. A cutoff of 600 eV with harder PAW files for the light elements moved 20 shifts by a mean 0.01 eV (0.7%). Like atoms' core levels in the perfect cells differ by up to 0.04 eV, and mostly by under 0.01, so a shift of under 0.1 eV means little. Searching 61 defects again, with three times the random moves, found a lower state at 7 of their 183 stable charges (4%).", "lines": [{"line": "Li 1s", "atom": "Li1", "which": "the defect's own Li", "neighbours_in_r²SCAN": "5 O at 1.92 to 2.47 Å", "Bader_charge_in_r²SCAN_e": 0.86, "against": "the line of Li_Zn(-1) in the same crystal", "shift_eV": {"r²SCAN": 0.52, "HSE06": 0.53, "PBEsol": 0.49}, "agreement_between_methods": "The three methods agree on the sign. They span 0.04 eV, or 8% of their mean size.", "parts_in_r²SCAN_eV": {"initial_state": 0.49, "screening": 0.03}, "alignment_and_images_included_in_r²SCAN_eV": 0.36, "reference_sites_in_r²SCAN": [{"neighbours": "5 O at 1.95 to 2.45 Å", "Bader_charge_e": 0.86}]}, {"line": "Sn 3d", "atom": "Sn2", "which": "the defect's own Sn", "neighbours_in_r²SCAN": "5 O at 1.97 to 2.08 Å", "Bader_charge_in_r²SCAN_e": 2.45, "against": "the line of Sn_Ga(+1) in the same crystal", "shift_eV": {"r²SCAN": -0.47, "HSE06": -0.48, "PBEsol": -0.45}, "agreement_between_methods": "The three methods agree on the sign. They span 0.03 eV, or 6% of their mean size.", "parts_in_r²SCAN_eV": {"initial_state": -0.49, "screening": 0.02}, "alignment_and_images_included_in_r²SCAN_eV": -0.33, "reference_sites_in_r²SCAN": [{"neighbours": "5 O at 1.97 to 2.12 Å", "Bader_charge_e": 2.44}]}, {"line": "O 1s", "atom": "O10", "which": "the O whose bonds the defect changes most, or one of several such, which is on or near a site of its own, 2.1 Å from the nearest part of the defect", "neighbours_in_r²SCAN": "1 Ga at 1.89 Å, 1 Zn at 2.01 Å, 1 Li at 2.08 Å and 1 Sn at 2.08 Å", "Bader_charge_in_r²SCAN_e": -1.31, "against": "the line of O on the same kind of site in the perfect crystal", "shift_eV": {"r²SCAN": 0.24, "HSE06": 0.25, "PBEsol": 0.18}, "shift_from_the_mean_line_of_all_its_sites_eV": {"r²SCAN": 0.31, "HSE06": 0.32, "PBEsol": 0.28}, "agreement_between_methods": "The three methods agree on the sign. They span 0.07 eV, or 31% of their mean size.", "parts_in_r²SCAN_eV": {"initial_state": 0.2, "screening": 0.04}, "alignment_and_images_included_in_r²SCAN_eV": 0.04, "reference_sites_in_r²SCAN": [{"is_this_atom's": true, "share": 0.25, "neighbours": "2 Ga at 1.88 to 2.15 Å and 2 Zn at 1.97 to 1.98 Å", "Bader_charge_e": -1.3, "shift_from_the_mean_eV": 0.07}, {"share": 0.25, "neighbours": "2 Ga at 1.89 to 1.90 Å and 2 Zn at 1.99 to 2.34 Å", "Bader_charge_e": -1.3, "shift_from_the_mean_eV": 0.27}, {"share": 0.25, "neighbours": "1 Zn at 1.98 Å and 3 In at 2.15 to 2.17 Å", "Bader_charge_e": -1.28, "shift_from_the_mean_eV": -0.24}, {"share": 0.25, "neighbours": "1 Ga at 1.94 Å and 3 In at 2.21 to 2.23 Å", "Bader_charge_e": -1.3, "shift_from_the_mean_eV": -0.1}]}], "structure_in_r²SCAN": {"shape": "One Li lies on a 5-fold site of Zn, with 5 O at 1.92 to 2.47 Å. One Sn lies on a 5-fold site of Ga, with 5 O at 1.97 to 2.08 Å. Those two atoms are 3.22 Å apart.", "largest_force_eV_per_Å": 0.03, "triplet_above_the_closed_shell_at_this_structure_and_k_point_eV": 2.58, "nearest_and_most_shifted_atoms": {"columns": "atom, x, y and z (Å from the defect's middle), Bader charge (e), and initial-state shift (eV; Ga 2p, Li 1s, O 1s, Sn 3d and Zn 2p) from its own site in the perfect crystal, or for one of the defect's own atoms from its reference", "rows": ["Li1 -0.020 -0.984 -1.275 +0.86 +0.49", "Sn2 0.020 0.985 1.275 +2.45 -0.49", "O3 -0.047 -0.941 -3.195 -1.29 -0.54", "O4 0.044 -0.984 1.190 -1.30 +0.12", "O5 1.722 1.977 1.071 -1.29 +0.34", "O6 1.692 -1.851 -0.782 -1.32 -0.50", "O7 -1.692 2.006 1.140 -1.30 +0.43", "O8 -1.746 -1.928 -0.917 -1.32 -0.57", "O9 0.005 1.002 3.306 -1.30 +0.42", "O10 0.053 1.041 -0.806 -1.31 +0.20", "Ga11 1.667 1.943 -1.195 +1.92 +0.14", "Zn12 -1.690 1.922 -1.258 +1.32 +0.16", "Ga13 1.696 -1.905 1.273 +1.93 -0.10", "Zn14 1.616 -3.756 -1.216 +1.33 -0.12", "Zn15 -1.693 -1.925 1.343 +1.34 -0.08", "Ga16 -1.701 -3.785 -1.146 +1.92 -0.17"]}, "references": {"Li_Zn(-1)": "One Li lies on a 5-fold site of Zn, with 5 O at 1.95 to 2.45 Å.", "Sn_Ga(+1)": "One Sn lies on a 5-fold site of Ga, with 5 O at 1.97 to 2.12 Å."}, "primitive_cell_Å": ["6.6346 0.0248 0.0275", "-1.6479 2.8543 0.0000", "1.6985 0.9806 8.6074"], "supercell_matrix": [[-2, -3, 1], [0, 3, -1], [-1, -3, -1]], "nearest_image_Å": 13.2}, "run_times": ["r²SCAN relaxation in VASP, with core levels and a triplet's single point, 3 runs (168 atoms): 1,771 to 3,264 s each on 16 vCPUs (AMD EPYC, Intel Xeon).", "r²SCAN relaxation of the perfect cell in VASP, with core levels (168 atoms): 1,183 s on 16 vCPUs (AMD EPYC).", "r²SCAN single point in VASP, and its Bader charges in critic2, 4 runs (168 atoms): 760 to 2,211 s each on 16 vCPUs (AMD EPYC).", "r²SCAN single points without a core hole and with each, in VASP, from a semilocal warm-up, 4 runs (168 atoms): 1,573 to 4,838 s each on 16 vCPUs (AMD EPYC, Intel Xeon).", "HSE06 single point without a core hole, in VASP, from a semilocal warm-up, 4 runs (168 atoms): 2,766 to 3,777 s each on 16 vCPUs (AMD EPYC, Intel Xeon).", "HSE06 single point with a core hole, in VASP, from a semilocal warm-up, 9 runs (168 atoms): 2,427 to 4,351 s each on 16 vCPUs (AMD EPYC, Intel Xeon).", "PBEsol single points without a core hole and with each, in VASP, from a semilocal warm-up, 4 runs (168 atoms): 537 to 3,202 s each on 16 vCPUs (AMD EPYC, Intel Xeon).", "PBEsol single point without a core hole, in VASP, from a semilocal warm-up (168 atoms): 293 s on 16 vCPUs (AMD EPYC)."]}